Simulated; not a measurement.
{"formula": "Sc2Cu3Ga", "space_group": "Fmmm", "property": "electric field gradients and quadrupole couplings", "method": {"name": "r²SCAN", "program": "dft", "known_error": "In our tests on 74 crystals, 83 quadrupole couplings of various elements lay typically 10% from the measured ones, and within 25% four times in five, though small ones can be far off."}, "notes": ["The gradients are for atoms at rest. Vzz is the tensor's principal value of largest size. A coupling is the size of eQVzz/h, for the isotope's tabulated quadrupole moment Q (Stone, IAEA, INDC(NDS)-0833, 2021). A site's number counts its element's sites in the structure's order."], "caution": "Some of these results are doubtful; see the notes after them.", "values": {"sites": {"Sc1": {"Vzz_1e21_V_per_m2": -1.0, "asymmetry": 0.15, "isotope": "45Sc", "quadrupole_coupling_size_MHz": 5.32, "highest_NQR_line_MHz": 1.14}, "Sc2": {"Vzz_1e21_V_per_m2": -0.62, "asymmetry": 0.26, "isotope": "45Sc", "quadrupole_coupling_size_MHz": 3.28, "highest_NQR_line_MHz": 0.698}, "Cu1": {"Vzz_1e21_V_per_m2": 6.79, "asymmetry": 0.25, "Vzz_axis": "along a", "isotope": "63Cu", "quadrupole_coupling_size_MHz": 36.1, "highest_NQR_line_MHz": 18.2}, "Cu2": {"Vzz_1e21_V_per_m2": 7.14, "asymmetry": 0.19, "Vzz_axis": "along a", "isotope": "63Cu", "quadrupole_coupling_size_MHz": 38.0, "highest_NQR_line_MHz": 19.1}, "Ga": {"Vzz_1e21_V_per_m2": 12.9, "asymmetry": 0.03, "isotope": "69Ga", "quadrupole_coupling_size_MHz": 53.4, "highest_NQR_line_MHz": 26.7}}}, "structure": {"cell": {"a": 6.128, "b": 8.456, "c": 14.671}, "sites": [["Sc", "8f", 0.25, 0.25, 0.25], ["Sc", "8g", 0.2447, 0, 0], ["Cu", "8i", 0, 0, 0.1669], ["Cu", "16m", 0, 0.2494, 0.4168], ["Ga", "8i", 0, 0, 0.3341]], "relaxed_in": "r²SCAN", "starting_structure": "a calculated one from the Alexandria database"}, "ground_state": {"method": "r²SCAN", "program": "dft", "energy_above_hull_meV_per_atom": 55, "magnetic_order": "none"}, "notes_on_the_results": {"notes": ["By Löwdin's projections, Cu1's d orbitals hold 9.69 electrons, and dxy + dx²−y² − (dxz + dyz)/2 − dz² is −0.01, with z along the axis of Vzz; Cu2's d orbitals hold 9.71 electrons, and dxy + dx²−y² − (dxz + dyz)/2 − dz² is −0.04, with z along the axis of Vzz. These counts move charge from anions to cations, so they compare only between sites with like neighbours, and to about 0.03 electron. A positive imbalance makes Vzz more positive, but uneven p orbitals, which aren't counted, often outweigh it.", "At Sc1, Sc2 and Ga, a coarser mesh of k-points may change the gradient by up to a quarter, or by 0.04 × 10²¹ V/m² where it is small."]}, "run_times": {"this_property": ["r²SCAN single point with electric field gradients, 2 runs (12 atoms): 14 s (504 k-points) and 21 s (1,152 k-points) on 16 vCPUs (Intel Xeon).", "r²SCAN single point (12 atoms, 504 k-points): 15 s on 16 vCPUs (Intel Xeon).", "Together these used 13 vCPU-minutes."]}}